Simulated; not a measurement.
{"film": "PtSi", "face": "PtSi(011)", "precursor": "Pt(MeCp)(CH3)3", "co_reactants": ["SiH3CH3"], "abbreviations": {"MeCpH": "1-methylcyclopentadiene, C6H8", "MeCp": "methylcyclopentadienyl, C6H7"}, "about": "A calculated cycle of thermal atomic layer deposition (ALD), in growth on one face of the film itself, so it says nothing of nucleation on another material. Its values are calculated, and use a measurement only where they say so. The precursor and the process may never have been tried, and volatility wasn't calculated. * marks an adsorbed species, (g) a gas and (s) a solid. Formulas show which atoms are joined, and no multiple bonds.", "caveat": "In rev-vdW-DF2's tests of this slab with Cl, CO and an adatom, a finer k-mesh than the energies' moved an energy of adsorption by up to 0.02 eV (1.4%), and more held layers by 0.11 eV (9.7%), where the percentages are of those energies' mean size.", "series": ["Thermal ALD on PtSi(011) with SiH3CH3, in which the metal's precursor changes", "Thermal ALD on PtSi(011) from Pt(MeCp)(CH3)3, in which the co-reactant changes", "Thermal ALD from Pt(MeCp)(CH3)3 and SiH3CH3, in which the film or its face changes"], "conditions": "Pt(MeCp)(CH3)3 at 10 Pa for 2 s, then SiH3CH3 at 100 Pa for 10 s, each followed by 5 s in vacuum.", "method": {"slab": "The slab was cut from the crystal at rev-vdW-DF2's lattice (a = 5.657, b = 3.626, c = 5.967 Å), and is 8.2 Å thick, with its lowest 50% of atoms held and Si outermost. In rev-vdW-DF2 it had the lowest surface energy of 37 endings of 9 low-index faces that aren't polar, each in its smallest cell, at chemical potentials midway between those of the film's equilibria with its two neighbouring solids.", "dft": "Plane-wave PAW DFT in our DFT code. Each adsorbed fragment and each step was calculated alone on a slab about 11 to 14 Å wide. Learned potentials proposed poses and paths, and rev-vdW-DF2 gave the structures and the adsorbates' harmonic vibrations. r²SCAN+rVV10, optB88-vdW and RPBE are single points on those. optB88-vdW is close kin to rev-vdW-DF2, so their agreement shows little. RPBE has no dispersion, and can leave a molecule unbound on those structures, which acts as a false barrier to its landing, so its kinetics means little for bulky precursors.", "network": "The steps were listed by rule: the loss of each ligand, the scissions of small fragments, chosen transfers of H and of ligands, and the ways to volatile products. A step outside that list may be faster. A metal complex or silane that any of our cycles doses is taken only in the pose in which it lands, even where a step makes it on the face. Some have a form that is lower by 0.2 to about 2 eV, so such a step can be far too slow. A larger ligand breaks down only by the one or two routes that a rough search with the learned potential PET-MAD found easiest, and takes H in one order. That choice matters: for one Ru precursor, adding other cycles' carbon fragments cut the growth 7 to 600 times, and the precursor's own deposition thousands of times.", "rates": "Harmonic transition-state theory, on the adsorbates' own modes less a saddle's lowest, with those under 50 cm⁻¹ raised to that, and ideal gases with their full entropy. There's no tunnelling, and equivalent paths count once. Diffusion and a molecule's landing in its adsorbed state are assumed to have no barrier. An atom joins or leaves a solid, with no barrier, as a bare adatom. On a flat face a lone one usually lies well above the solid, so the last ligand may leave more easily at a real step or island. A metal atom can also do so with one of the face's O, as at a kink, and in a further run with one halogen. Either can give etching, which may or may not be real. Where DFT's layers of a compound film's own elements, or of Al or Zn, gather into islands, atoms also pass straight between those and the solids, which can speed etching as well as growth, though a step's values are a lone adatom's. Other atoms first have to leave theirs.", "simulation": "Our own mean-field rate equations, with 15 sites a nm² and nothing fitted to measurements, ran from the clean face for up to 100 cycles. Residues can go on building up for thousands, so even a growth that isn't marked as still changing may later fall, or stop. By-products never return, one with a metal, Si or B but no C or H leaves no faster than its vapour pressure in that functional allows (where it isn't also a reactant, and the calculated solids and 100 Pa of O2 can make it up; RPBE's is often many powers of ten above the others', and can give false etching), and the face keeps its structure. In a cycle, residues stay on top and block the face, and a solid that their chemical potentials favour is only noted. The precursor was also run by itself, on the steps that all its cycles on this face share, and once more with its metal's carbides, nitrides, oxides and phosphides free to grow and one atomic layer of the film within reach. Any carbon of its own can also become graphite, with no barrier, in a third such run, and in no other. In those three its own O, and its N except on a nitride, are crowded as its other fragments are. No other solid has a surface of its own, so the model can miss the growth of an oxide that ends a real window. The cycles ended sooner only where they repeated exactly, or were very slow to integrate. Any others are marked as still changing if their deposit varied by over 5% plus 0.005 atoms a nm² in the last 30, unless they swing. A swing's mean can depend on the time steps. The metal and each calculated compound of the film's two elements can grow, with no barrier to nucleation or to mixing, though a bare metal atom reaches a compound only through its pure solid, and one atomic layer of the earlier film can react in each cycle, or in the whole of a reactant's run by itself. Many windows rest on that depth. Pt2Si3 is left out, as it's unstable to PtSi and Si at 300 °C in all four functionals. Si or B that nothing takes up stays adsorbed, so its dose limits itself by assumption. Bare foreign adatoms that are under 1e-20 a site name no solid, unless the face also holds islands of them, or bare carbon chains.", "crowding": "A fragment's binding weakens as in DFT's layers of it, or of one with the same two or more atoms other than H, and steeply beyond the densest, which a small cell can make too sharp for a large ligand. Any other, and NH3, is raised by the layer's spreading pressure times its van der Waals footprint, and if it's volatile by at most its binding. Any attraction in DFT's layers is left out, unless single atoms gather into islands. A gas with a calculated vapour pressure counts as volatile above 1e-4 Pa, a sharp switch that can itself start or stop the growth. Only this cycle's own layers lend their curves, so another cycle on this face may crowd the same fragment differently. A molecule that may lie on top of the layer takes almost no room, so one that evaporates slowly can pile up past a layer. A metal complex's saddle is raised as its reactants are, and any other by the mean of its two sides. There are no hydrogen bonds between unlike species, so NH3 and H2O are hindered too much. In 5678 of our rev-vdW-DF2 calculations of a fragment or a saddle in a layer of another, made after this rule was chosen, the mean rise was 0.52 eV, and 0.80 eV by this rule, whose mean error was 0.50 eV (77% of the rises' mean size). 40% of those layers were of O, CO, Cl or F, and 75% on pure metals. A full layer can jam, since a step's products need their whole size in it, which can give a false lack of growth. Growth can be very sensitive to those sizes: making one residue 7% smaller cut one cycle's a hundredfold, and giving fragments that differ only in H their own sizes, in place of one, moved some onsets by over 200 K, in several functionals alike. The model also assumes that H crowds only H, that bare metal atoms crowd only each other, that a co-reactant's own O, N, halogen, Si, B, Al or Zn species crowd only each other (but for O beside a halide or oxide precursor), and that all the rest crowd each other. In DFT's layers those groups do crowd each other. The assumption stands in for a real layer's defects and for reactions on top of it, so the groups' amounts can add up to more than a real face holds. One further run has a single group. Where a layer was calculated in two cells, and its lone fragment binds more strongly in the wider one than in the narrower, that gain is left out, as is any smaller repulsion."}, "checks_against_measurements": ["This model missed our pass mark against published processes (70% of each outcome right, and temperatures within 50 K, better than guessing their median and 75% in order). So did an earlier version, whose cases guided its changes. It ran at its own doses, on flat faces, and is fitted to no case, but wasn't built blind to any. Growth counted, self-limited or not, at any temperature that the paper tried, unless one foreign solid stayed favoured. The figures are rev-vdW-DF2's. Its new cases are too few for a pass. Of 6 processes that grew the metal, it grew it in 3, but all of those are just old cases with one more dose. In 6 that grew an oxide or a nitride, it grew no metal, but nothing else either. For 7 precursors, its temperatures of decomposition were a mean 219 K from the published ones (42% of the absolute temperature; +162 K with its sign), or 120 K (23%; +40 K) if their carbon can become graphite, against 85 K for guessing their median. Many of the published ones are only upper bounds, and one is disputed. On the old cases, which are no test of the changes, it grew the metal in 19 of the 24 that did (RPBE in 4, and rev-vdW-DF2 in 2 if every adsorbate crowds every other), and wrongly in 3 of the 11 that didn't. It was off by 78 K (16%; +58 K) in 18 lowest reported temperatures of growth, against 47 K for guessing, and by 267 K (50%; +255 K) in 8 of decomposition, or 126 K (24%; +37 K) with graphite, against 86 K. Temperatures outside 50 to 650 °C count as those ends, and without graphite 9 of the 15 precursors didn't decompose below 650 °C. Most of the processes that grew the metal burn the ligands of Ru, Rh or Ir, and none confirms the model's growth from a chloride, or of a silicide or an aluminide.", "Against the tabulated enthalpies of 26 whole reactions of 12 precursors (halides, carbonyls and RuO₄), for each molecule of precursor, the mean absolute error was 1.57 eV (47% of the mean size) in rev-vdW-DF2, 1.59 (47%) in r²SCAN+rVV10, 1.94 (57%) in optB88-vdW and 1.76 (52%) in RPBE. Every one was too far uphill in every method, so the methods' spread doesn't show this error. VASP repeated three of them in all but RPBE, and was a further 0.05 to 0.36 eV uphill (2% to 13% of the error). In rev-vdW-DF2, 93 differences between them of over 0.3 eV (5.1 on average) were 15% off, and 95% had the right sign. So rev-vdW-DF2 missed our pass mark (0.5 eV and 15%). For 3 that burn two precursors' ligands, the mean absolute error was 5.53 eV (8.9% of the mean size) in rev-vdW-DF2, 4.46 (7.1%) in r²SCAN+rVV10, 5.67 (9.1%) in optB88-vdW and 4.88 (7.8%) in RPBE. So rev-vdW-DF2 missed our pass mark (the same).", "Against 15 barriers of small molecules on Ru, Rh, Ir and NiAl, derived from measurements (three are those of functionals that match molecular beams, one of them RPBE), the mean absolute error was 0.41 eV (46% of the mean size) in rev-vdW-DF2, 0.50 (55%) in r²SCAN+rVV10, 0.35 (39%) in optB88-vdW and 0.16 (18%) in RPBE. On average rev-vdW-DF2 put the 7 from the gas 0.56 eV (77%) too low, the 5 splittings on the surface 0.29 eV (31%) too low and the 3 recombinations 0.28 eV (22%) too high. In rev-vdW-DF2, 29 differences between them of over 0.2 eV (0.87 on average) were 58% off, and 86% had the right sign. So rev-vdW-DF2 missed our pass mark (0.2 eV and 25%, with differences under 50% off and 85% right in sign). RPBE met it. Trends between faces are barely tested. No measured case had a halogen, a precursor or a large ligand, or was on Mo or a silicide.", "Against 9 binding energies of H, O and small molecules on Ru, Rh and Ir, derived from measurements, the mean absolute error was 0.33 eV (29% of the mean size) in rev-vdW-DF2, 0.49 (43%) in r²SCAN+rVV10, 0.33 (29%) in optB88-vdW and 0.29 (25%) in RPBE. In rev-vdW-DF2, all of them were too strong. RPBE's error is mostly that of NH₃ and two alkanes, which it binds too weakly or not at all. In rev-vdW-DF2, 7 differences between them of over 0.2 eV (0.61 on average) were 25% off, and 100% had the right sign. So rev-vdW-DF2 missed our pass mark (0.2 eV and 25%, with differences under 50% off and 85% right in sign). Trends between faces are barely tested. No measured case had a halogen, a precursor or a large ligand, or was on Mo or a compound."], "this_network": {"fragments": 68, "steps": {"with a saddle": 95, "with no saddle on their lowest proposed path": 2, "with an estimated top": 2}, "layers": 11}, "how_steps_are_given": "Each functional's list is the reaction energy and the barrier (electronic, in eV), and log10 of the rate constant per second at 200, 300 and 400 °C. All are for the bare face, and count from reactants that lie apart, so crowding changes them. A rate is the constant times each reactant's coverage, and a landing's is for one site at its dose's pressure. The bonds and the prefactor are rev-vdW-DF2's, and the prefactor goes with the electronic barrier at 300 °C. The lists of fastest steps rank only scissions, chosen transfers and desorption, and not additions or most other reverse steps, which may be faster.", "cycle": {"simulation": "rev-vdW-DF2's at 400 °C", "outcome": "no growth of PtSi, with solid C favoured", "route": "A closed route for one unit of film, which doesn't run at any useful rate. It's pieced together from the commonest steps in any of that simulation's cycles, with a preference for taking up a co-reactant and for ordinary by-products.", "net": {"reaction": "Pt(MeCp)(CH3)3(g) + SiH3CH3(g) → PtSi(s) + cyclo[C(CH2)CHCHCHCH](g) + 2 C2H4(g) + 4 H2(g)", "electronic energy, and free energy at 200, 300 and 400 °C with each gas at 1 bar, in eV": {"rev-vdW-DF2": [1.02, -2.52, -3.12, -3.72], "r²SCAN+rVV10": [1.47, -2.06, -2.66, -3.27], "optB88-vdW": [1.06, -2.48, -3.08, -3.68], "RPBE": [0.93, -2.6, -3.2, -3.8]}, "agreement": "The functionals agree on the sign at 300 °C, where they differ by up to 0.54 eV, or 18% of its mean size.", "by_other_methods": {"about": "Enthalpy at 298 K, partly from measurement. The gases and the solid's free atoms are in each method, in Gaussians, with rev-vdW-DF2's vibrations. The atoms condense by their elements' measured enthalpies of sublimation (CRC Handbook, 2000), and a compound forms from its elements in rev-vdW-DF2. It has no spin–orbit coupling, whose lowering of a heavy atom would put deposition further downhill. No rate or simulation uses it. Against the tabulated enthalpies of 12 reductions of gaseous halides and oxides by H₂, the mean absolute error was 0.46 eV (20% of the mean size) in ωB97M-V, 0.55 (23%) in ωB97M(2) and 0.35 (15%) in CCSD(T). So ωB97M-V missed our pass mark (0.5 eV and 15%). On the 26 reactions by which the slabs' methods were checked, the mean absolute error was 0.72 eV (21% of the mean size) in ωB97M-V, 0.85 (25%) in ωB97M(2) and 0.32 (9.4%) in CCSD(T). On the 3 that burn ligands, the mean absolute error was 1.68 eV (2.7% of the mean size) in ωB97M-V, 1.68 (2.7%) in ωB97M(2) and 0.32 (2.1%) in CCSD(T) (on the 1 that gave a value). No scored case had Rh or Ir.", "enthalpy_at_25_°C_eV": {"CCSD(T)": 0.37, "ωB97M-V": 0.31, "ωB97M(2)": 0.84}}}, "doses": [{"dose": "Pt(MeCp)(CH3)3", "sum": "Pt(MeCp)(CH3)3(g) + Si* → PtSi(s) + cyclo[C(CH2)CHCHCHCH](g) + 1/2 H2(g) + 3 CH3*", "steps": [{"step": "Pt(MeCp)(CH3)3(g) → Pt(MeCp)(CH3)3*", "rev-vdW-DF2": [-1.02, 0.0, 3.7, 3.6, 3.6], "r²SCAN+rVV10": [-1.26, 0.0, 3.7, 3.6, 3.6], "optB88-vdW": [-1.12, 0.0, 3.7, 3.6, 3.6], "RPBE": [0.07, 0.07, -3.0, -2.7, -2.4]}, {"step": "Pt(MeCp)(CH3)3* → Pt(MeCp)(CH3)2* + CH3*", "rev-vdW-DF2": [-2.87, 0.6, 6.9, 7.9, 8.7], "r²SCAN+rVV10": [-3.25, 6.4, 7.6, 8.4], "optB88-vdW": [-2.82, 7.5, 8.4, 9.1], "RPBE": [-2.16, 0.7, 5.8, 7.1, 7.9], "bonds_at_the_saddle": "Pt–C 2.33 Å", "log10_prefactor": 13.2}, {"step": "Pt(MeCp)(CH3)2* → Pt(CH3)2* + (MeCp)*", "rev-vdW-DF2": [-0.61, 0.31, 10.0, 10.5, 10.9], "r²SCAN+rVV10": [-0.74, 0.35, 9.6, 10.2, 10.6], "optB88-vdW": [-0.54, 0.33, 9.8, 10.4, 10.8], "RPBE": [-1.12, 0.32, 9.8, 10.4, 10.8], "bonds_at_the_saddle": "Pt–C 2.76 Å", "log10_prefactor": 13.3}, {"step": "(MeCp)* → cyclo[C(CH2)CHCHCHCH]* + H*", "rev-vdW-DF2": [-0.71, 0.9, 4.9, 6.5, 7.5], "r²SCAN+rVV10": [-0.91, 0.95, 4.4, 6.0, 7.2], "optB88-vdW": [-0.75, 0.8, 6.0, 7.3, 8.3], "RPBE": [-0.6, 0.88, 5.1, 6.6, 7.6], "bonds_at_the_saddle": "C–H 1.79 Å", "log10_prefactor": 14.3}, {"step": "cyclo[C(CH2)CHCHCHCH]* → cyclo[C(CH2)CHCHCHCH](g)", "rev-vdW-DF2": [2.81, 2.81, -10.8, -5.7, -2.2], "r²SCAN+rVV10": [3.29, 3.29, -15.8, -9.9, -5.7], "optB88-vdW": [2.76, 2.76, -10.3, -5.3, -1.8], "RPBE": [1.64, 1.64, 1.7, 4.6, 6.6], "log10_prefactor": 19.0}, {"step": "Pt(CH3)2* → Pt(CH3)* + CH3*", "rev-vdW-DF2": [-0.85, 0.0, 12.8, 12.8, 12.8], "r²SCAN+rVV10": [-0.98, 0.0, 13.0, 13.1, 13.1], "optB88-vdW": [-0.86, 0.0, 13.0, 13.1, 13.0], "RPBE": [-0.94, 0.0, 13.0, 13.0, 13.0], "bonds_at_the_saddle": "Pt–C 3.02 Å", "log10_prefactor": 12.8}, {"step": "Pt(CH3)* → Pt* + CH3*", "rev-vdW-DF2": [-0.53, 0.36, 8.0, 8.7, 9.1], "r²SCAN+rVV10": [-0.62, 0.33, 8.4, 9.0, 9.4], "optB88-vdW": [-0.53, 0.32, 8.4, 9.0, 9.4], "RPBE": [-0.22, 0.46, 7.0, 7.8, 8.4], "bonds_at_the_saddle": "Pt–C 2.85 Å", "log10_prefactor": 11.8}, {"step": "2 H* → H2*", "times": "1/2", "rev-vdW-DF2": [1.23, 1.66, -3.5, -0.6, 1.4], "r²SCAN+rVV10": [1.59, 1.9, -6.1, -2.7, -0.3], "optB88-vdW": [1.2, 1.7, -4.0, -1.0, 1.1], "RPBE": [1.2, 1.7, -3.9, -0.9, 1.2], "bonds_at_the_saddle": "H–H 0.98 Å", "log10_prefactor": 14.0}, {"step": "H2* → H2(g)", "times": "1/2", "rev-vdW-DF2": [0.05, 0.05, 11.8, 11.7, 11.6], "r²SCAN+rVV10": [0.05, 0.05, 11.8, 11.8, 11.7], "optB88-vdW": [0.07, 0.07, 11.6, 11.5, 11.5], "RPBE": [-0.01, 0.0, 12.4, 12.3, 12.1], "log10_prefactor": 12.2}, {"step": "Pt* → Pt(s)", "reaction_energy_eV": {"rev-vdW-DF2": -0.51, "r²SCAN+rVV10": -0.51, "optB88-vdW": -0.49, "RPBE": -0.42}}, {"step": "Pt(s) + Si* → PtSi(s)", "reaction_energy_eV": {"rev-vdW-DF2": -1.54, "r²SCAN+rVV10": -1.6, "optB88-vdW": -1.52, "RPBE": -1.53}}]}, {"dose": "SiH3CH3", "sum": "SiH3CH3(g) + 3 CH3* → 2 C2H4(g) + 7/2 H2(g) + Si*", "steps": [{"step": "SiH3CH3(g) → SiH3CH3*", "rev-vdW-DF2": [-0.3, 0.0, 5.1, 5.0, 5.0], "r²SCAN+rVV10": [-0.33, 0.0, 5.1, 5.0, 5.0], "optB88-vdW": [-0.38, 0.0, 5.1, 5.0, 5.0], "RPBE": [0.17, 0.17, 1.1, 1.6, 2.0]}, {"step": "SiH3CH3* → SiH2CH3* + H*", "rev-vdW-DF2": [-1.36, 0.35, 8.5, 9.1, 9.5], "r²SCAN+rVV10": [-1.66, 0.23, 9.8, 10.1, 10.4], "optB88-vdW": [-1.3, 0.45, 7.5, 8.2, 8.8], "RPBE": [-1.32, 0.42, 7.7, 8.4, 9.0], "bonds_at_the_saddle": "Si–H 1.71 Å", "log10_prefactor": 12.2}, {"step": "SiH2CH3* → SiHCH3* + H*", "rev-vdW-DF2": [-0.24, 5.6, 6.7, 7.5], "r²SCAN+rVV10": [-0.37, 0.69, 5.1, 6.3, 7.2], "optB88-vdW": [-0.16, 0.72, 4.8, 6.1, 7.0], "RPBE": [-0.13, 0.89, 3.0, 4.6, 5.7], "bonds_at_the_saddle": "Si–H 2.32 Å", "log10_prefactor": 12.4}, {"step": "SiHCH3* → SiCH3* + H*", "rev-vdW-DF2": [-0.48, 0.39, 9.0, 9.7, 10.1], "r²SCAN+rVV10": [-0.51, 0.46, 8.3, 9.1, 9.7], "optB88-vdW": [-0.45, 0.44, 8.5, 9.3, 9.8], "RPBE": [-0.47, 0.49, 7.9, 8.8, 9.4], "bonds_at_the_saddle": "Si–H 2.35 Å", "log10_prefactor": 13.1}, {"step": "SiCH3* → CH3* + Si*", "rev-vdW-DF2": [-0.32, 1.45, -1.9, 0.7, 2.6], "r²SCAN+rVV10": [-0.52, 1.53, -2.7, 0.0, 2.0], "optB88-vdW": [-0.29, 1.46, -2.1, 0.6, 2.5], "RPBE": [-0.4, 1.46, -2.0, 0.6, 2.5], "bonds_at_the_saddle": "C–Si 2.05 Å", "log10_prefactor": 13.4}, {"step": "CH3* → CH2* + H*", "times": "4", "rev-vdW-DF2": [0.87, 1.88, -6.5, -3.2, -0.9], "r²SCAN+rVV10": [0.83, 2.0, -7.8, -4.3, -1.8], "optB88-vdW": [0.9, 1.95, -7.2, -3.8, -1.4], "RPBE": [1.0, 2.07, -8.6, -4.9, -2.3], "bonds_at_the_saddle": "C–H 1.79 Å", "log10_prefactor": 13.3}, {"step": "2 CH2* → C2H4*", "times": "2", "rev-vdW-DF2": [-1.33, 0.98, 4.3, 6.1, 7.3], "r²SCAN+rVV10": [-1.36, 1.03, 3.7, 5.6, 6.9], "optB88-vdW": [-1.36, 0.9, 5.1, 6.7, 7.9], "RPBE": [-1.52, 0.82, 5.9, 7.4, 8.4], "bonds_at_the_saddle": "C–C 2.93 Å", "log10_prefactor": 14.6}, {"step": "C2H4* → C2H4(g)", "times": "2", "rev-vdW-DF2": [1.8, 1.8, -1.3, 1.9, 4.1], "r²SCAN+rVV10": [2.14, 2.14, -4.9, -1.1, 1.6], "optB88-vdW": [1.76, 1.76, -0.9, 2.2, 4.4], "RPBE": [1.32, 1.32, 3.8, 6.1, 7.7], "log10_prefactor": 17.7}, {"step": "2 H* → H2*", "times": "7/2", "values": "as above"}, {"step": "H2* → H2(g)", "times": "7/2", "values": "as above"}]}]}, "competing_reactions": {"fastest_steps_of_each_reactant_and_ligand": {"Pt(MeCp)(CH3)3*": [{"step": "Pt(MeCp)(CH3)3* → Pt(MeCp)(CH3)3(g)", "rev-vdW-DF2": [1.02, 1.02, 8.1, 9.8, 11.0], "r²SCAN+rVV10": [1.26, 1.26, 5.5, 7.7, 9.2], "optB88-vdW": [1.12, 1.12, 7.0, 8.9, 10.2], "RPBE": [-0.07, 0.0, 13.0, 13.1, 13.1], "log10_prefactor": 18.7}, {"step": "Pt(MeCp)(CH3)3* → Pt(MeCp)(CH3)2* + CH3*", "values": "as above"}, {"step": "Pt(MeCp)(CH3)3* → Pt(cyclo[C(CH2)CHCHCHCH])(CH3)3* + H*", "rev-vdW-DF2": [-0.86, 0.85, 5.3, 6.6, 7.5], "r²SCAN+rVV10": [-1.14, 0.82, 5.6, 6.8, 7.7], "optB88-vdW": [-0.8, 0.86, 5.2, 6.5, 7.5], "RPBE": [-0.75, 0.85, 5.3, 6.6, 7.5], "bonds_at_the_saddle": "C–H 1.60 Å", "log10_prefactor": 14.1}], "SiH3CH3*": [{"step": "SiH3CH3* → SiH3CH3(g)", "rev-vdW-DF2": [0.3, 0.3, 12.0, 12.4, 12.6], "r²SCAN+rVV10": [0.33, 0.33, 11.7, 12.2, 12.4], "optB88-vdW": [0.38, 0.38, 11.1, 11.7, 12.0], "RPBE": [-0.17, 0.0, 13.0, 13.1, 13.1], "log10_prefactor": 15.0}, {"step": "SiH3CH3* → SiH2CH3* + H*", "values": "as above"}, {"step": "SiH3CH3* → SiH3* + CH3*", "rev-vdW-DF2": [-1.41, 1.23, -1.2, 0.9, 2.5], "r²SCAN+rVV10": [-1.71, 1.16, -0.5, 1.6, 3.0], "optB88-vdW": [-1.35, 1.33, -2.3, 0.1, 1.7], "RPBE": [-1.36, 1.54, -4.6, -1.8, 0.1], "bonds_at_the_saddle": "C–Si 2.43 Å", "log10_prefactor": 11.7}], "CH3*": [{"step": "CH3* → CH2* + H*", "values": "as above"}, {"step": "CH3* → CH3(g)", "rev-vdW-DF2": [3.03, 3.03, -14.7, -9.3, -5.6], "r²SCAN+rVV10": [3.08, 3.08, -15.2, -9.8, -6.0], "optB88-vdW": [2.99, 2.99, -14.3, -9.0, -5.3], "RPBE": [2.65, 2.65, -10.7, -6.0, -2.8], "log10_prefactor": 17.3}], "(MeCp)*": [{"step": "(MeCp)* → cyclo[C(CH2)CHCHCHCH]* + H*", "values": "as above"}]}, "the_precursor_alone": {"about": "One dose and purge of the precursor on the clean face at 400 °C, in rev-vdW-DF2's simulation.", "gases_given_off_less_taken_up_per_nm2": {"H2(g)": 1.8, "Pt(MeCp)(CH3)3(g)": -1.1, "C2H4(g)": 0.32, "cyclo[C(CH2)CHCHCHCH](g)": 0.027}, "left_on_each_nm2": {"CH3*": 2.5, "cyclo[C(CH)CCHCHCH]*": 1.0, "H*": 0.15}, "one_of_its_routes": "5 PtSi(s) + Pt(MeCp)(CH3)3(g) → Pt6Si5(s) + cyclo[C(CH)CCHCHCH]* + 3/2 H2(g) + 3 CH3*", "steps": [{"step": "Pt(MeCp)(CH3)3(g) → Pt(MeCp)(CH3)3*", "values": "as above"}, {"step": "Pt(MeCp)(CH3)3* → Pt(MeCp)(CH3)2* + CH3*", "values": "as above"}, {"step": "Pt(MeCp)(CH3)2* → Pt(CH3)2* + (MeCp)*", "values": "as above"}, {"step": "(MeCp)* → cyclo[C(CH2)CHCHCHCH]* + H*", "values": "as above"}, {"step": "cyclo[C(CH2)CHCHCHCH]* → cyclo[C(CH2)CCHCHCH]* + H*", "note": "Its top isn't a converged saddle, but is held where a learned potential's was.", "rev-vdW-DF2": [0.45, 1.58, -1.6, 1.1, 3.0], "r²SCAN+rVV10": [0.41, 1.71, -2.9, 0.0, 2.0], "optB88-vdW": [0.43, 1.59, -1.7, 1.0, 2.9], "RPBE": [0.33, 1.34, 1.0, 3.2, 4.8], "log10_prefactor": 15.0}, {"step": "cyclo[C(CH2)CCHCHCH]* → cyclo[C(CH)CCHCHCH]* + H*", "rev-vdW-DF2": [-0.11, 1.32, 0.6, 2.8, 4.4], "r²SCAN+rVV10": [-0.25, 1.38, -0.1, 2.3, 3.9], "optB88-vdW": [-0.16, 1.34, 0.3, 2.6, 4.2], "RPBE": [-0.44, 1.12, 2.7, 4.5, 5.8], "bonds_at_the_saddle": "C–H 1.53 Å", "log10_prefactor": 14.4}, {"step": "Pt(CH3)2* → Pt(CH3)* + CH3*", "values": "as above"}, {"step": "Pt(CH3)* → Pt* + CH3*", "values": "as above"}, {"step": "2 H* → H2*", "times": "3/2", "values": "as above"}, {"step": "H2* → H2(g)", "times": "3/2", "values": "as above"}, {"step": "Pt* → Pt(s)", "values": "as above"}, {"step": "6 PtSi(s) → Pt6Si5(s) + Si*", "reaction_energy_eV": {"rev-vdW-DF2": 0.8, "r²SCAN+rVV10": 0.7, "optB88-vdW": 0.73, "RPBE": 0.7}}, {"step": "Pt(s) + Si* → PtSi(s)", "values": "as above"}]}, "by_thermodynamics": {"about": "Each reactant's most favourable overall reaction by itself or with the film, whatever its rate, among the calculated solids and this network's gases, by rev-vdW-DF2's free energy at 300 °C.", "Pt(MeCp)(CH3)3": {"reaction": "PtSi(s) + Pt(MeCp)(CH3)3(g) → Pt2Si(s) + 5 C(s) + 4 CH4(g)", "electronic energy, and free energy at 200, 300 and 400 °C with each gas at 1 bar, in eV": {"rev-vdW-DF2": [-5.59, -7.23, -7.54, -7.83], "r²SCAN+rVV10": [-5.88, -7.52, -7.82, -8.11], "optB88-vdW": [-5.68, -7.32, -7.62, -7.92], "RPBE": [-5.17, -6.81, -7.12, -7.41]}, "agreement": "The functionals agree on the sign at 300 °C, where they differ by up to 0.70 eV, or 9% of its mean size."}, "SiH3CH3": {"reaction": "SiH3CH3(g) → SiC(s) + 3 H2(g)", "electronic energy, and free energy at 200, 300 and 400 °C with each gas at 1 bar, in eV": {"rev-vdW-DF2": [-0.01, -1.2, -1.38, -1.57], "r²SCAN+rVV10": [0.08, -1.11, -1.29, -1.48], "optB88-vdW": [0.03, -1.17, -1.35, -1.53], "RPBE": [0.6, -0.59, -0.77, -0.96]}, "agreement": "The functionals agree on the sign at 300 °C, where they differ by up to 0.61 eV, or 51% of its mean size."}}, "decomposition_in_the_gas": {"method": "Single points in Gaussian bases in our DFT code, on PBE0-D3(BJ) structures, for the single steps that a search with the learned potential OrbMol-v2 found likeliest. Saddles have transition-state theory's rates, and bonds that break without one a ceiling, from rejoining at every collision. The rates are for 10 Pa of the vapour in 100 Pa of N2, and are forward ones alone, so less is lost where the products rejoin. Surfaces, chains and routes of several steps aren't counted, and can be far faster. Against 5 measured rates of silanes' and aluminium alkyls' eliminations at high pressure, the rates were off by a mean factor of 18.1 in ωB97M-V, 19.8 in PBE0-D3(BJ) and 86.0 in r²SCAN-D4. As free-energy barriers, in ωB97M-V, 8 differences between them of over 0.2 eV (0.68 on average) were 29% off, and 100% had the right sign. So ωB97M-V missed our pass mark (tenfold, with differences under 50% off and 85% right in sign). No transition metal's rate was checked, nor the slowing at low pressure. These rates aren't in the simulation.", "Pt(MeCp)(CH3)3": {"fastest_at_400_°C": "Pt(MeCp)(CH3)3 → Pt(MeCp)(CH3)2 + CH3", "doubts": ["The total lacks Pt(MeCp)(CH3)3 → Pt(MeCp)(CH2)(CH3) + CH4, which has no rate but may be faster."], "log10 of a ceiling on the calculated channels' forward rate per second at 200, 300 and 400 °C": {"ωB97M-V": [-5.0, -0.8, 2.1], "PBE0-D3(BJ)": [-4.4, -0.4, 2.5], "r²SCAN-D4": [-3.2, 0.7, 3.4], "ωB97M(2)": [-6.5, -2.1, 1.0], "CCSD(T)": [-6.0, -1.7, 1.4]}}, "SiH3CH3": {"fastest_at_400_°C": "SiH3CH3 → SiHCH3 + H2", "doubts": ["This molecule is one of the check's. At 915 °C and high pressure, ωB97M-V's rate for single molecules is 1.8 times too slow."], "log10 of the calculated channels' forward rate per second at 200, 300 and 400 °C": {"ωB97M-V": [-14.1, -9.2, -5.7], "PBE0-D3(BJ)": [-12.9, -8.2, -4.9], "r²SCAN-D4": [-12.6, -7.9, -4.7], "ωB97M(2)": [-15.1, -10.0, -6.4], "CCSD(T)": [-14.6, -9.5, -6.0]}}}}, "simulated_growth": {"about": "Simulated every 25 °C. Growth is the metal's atoms a nm² in the last cycle, and counts from 0.15. It's unlimited, as in chemical vapour deposition, if it's over 30 or if a dose of the precursor by itself still deposits over a quarter as much after 200 to 1,900 s of it, on the shared steps, which lack any traps or routes that this cycle's add. That deposit may then still be changing, by tenfold or more. What one reactant deposits otherwise is named at about that share, and etching is a net loss of the metal. Such rates assume an endless supply of gas. Self-limited growth needn't be saturated, since the cycle may clear the residues that stop a reactant by itself. A window is where growth is self-limited, the metal's share of the deposit is within 9 at.% of the film's, the precursor doesn't go on depositing with its residues, and no foreign solid is named. One is named only if it's favoured at the end of every dose (in unlimited growth, of the precursor's), among the elements and the incomplete set of compounds, nearly all binary, that were calculated. The face also has to hold over one atom a nm² of each of its foreign elements, even if only in whole ligands, so a solid may be favoured within a window too. Of several, the one that gains most for each of its atoms is named, though another may be more stable. All four functionals put every checked deposition from a halide, a carbonyl or RuO4 too far uphill, by about half of its enthalpy's mean size, so a lack of growth, or etching, may be false even where they agree.", "doubt": "Any metal from the precursor by itself grows at this compound face's rates, though it would soon cover the face, so such growth may be false. The precursor's carbon has no sink in the model's main runs, so any that stays shuts the face, and limits the growth by assumption. A lack of deposition by the precursor alone, or a window's upper end, is therefore no sign that it's stable. In the other limit, if its carbon can also become graphite with no barrier, which may be too easy, the precursor alone still stops up to 650 °C in rev-vdW-DF2. Other residues, or fragments that don't reach bare C, can still shut the face, so that is no sign of stability either. Near or below the simulated amounts of Si*, DFT's layers rebuild the face or react, so their saturation is unsure, and a real face may go on reacting.", "rev-vdW-DF2": {"outcomes": {"50 to 175 °C": "no growth of PtSi", "200 to 650 °C": "no growth of PtSi, with solid C favoured"}, "°C": [100, 150, 200, 250, 300, 350, 400], "Pt in a cycle": [0, 0, 0, 0, 0, 0.012, 0.0069], "Si in a cycle": [0, 0, 0, 0, 0, 0.012, 0.0069], "Pt from the precursor alone, with no sink for its carbon": [0, 0, 0, 0, 0, 0.014], "Pt from the precursor alone, if its residues can form solids, and its carbon graphite, with no barrier": [0, 0, 0, 0, 0, 0.014], "still_changing_in_the_last_cycle": "350 to 375 °C", "C left in broken ligands by its first dose": [6.1, 6.1, 6.1, 6.1, 6.0, 5.9, 6.2], "at_400_°C_where_the_cycles_give_no_growth": {"left_on_each_nm2": {"cyclo[C(CH)CCHCHCH]*": 2.1, "cyclo[C(CH)CCCHCH]*": 0.47}, "most_limiting_step": "Pt(MeCp)(CH3)3* → Pt(MeCp)(CH3)2* + CH3*, in the dose and purge of Pt(MeCp)(CH3)3. Its barrier on the bare face is 0.60 eV. Made ten times faster both ways, it raises the growth a few cycles later from 0.0069 to 0.034, the most of 24 tried that pile up no residue. Over the last 20 of 200 more cycles the mean growth is 0.064 with that haste, and 0.0069 without."}}, "r²SCAN+rVV10": {"outcomes": {"50 to 225 °C": "no growth of PtSi", "250 to 275 °C": "no growth of PtSi, with solid C favoured", "300 to 650 °C": "no growth of PtSi, with solid SiC favoured"}, "°C": [100, 150, 200, 250, 300, 350, 400], "Pt in a cycle": [0, 0, 0, 0, 0, 0.008, 0], "Si in a cycle": [0, 0.0063, 0, 0, 0, 0.008, 0], "Pt from the precursor alone, with no sink for its carbon": [0, 0, 0, 0, 0, 0, 0.011], "Pt from the precursor alone, if its residues can form solids, and its carbon graphite, with no barrier": [0, 0, 0, 0, 0, 0, 0.011], "still_changing_in_the_last_cycle": "375 to 400 °C", "C left in broken ligands by its first dose": [6.1, 6.1, 6.1, 6.1, 6.1, 6.1, 6.2], "at_400_°C_where_the_cycles_give_no_growth": {"left_on_each_nm2": {"cyclo[C(CH)CCHCHCH]*": 2.4, "H*": 0.12, "cyclo[C(CH)CCCHCH]*": 0.11}, "most_limiting_step": "Pt(MeCp)(CH3)3* → Pt(MeCp)(CH3)2* + CH3*, in the dose and purge of Pt(MeCp)(CH3)3. Its barrier on the bare face is 0.65 eV. Made ten times faster both ways, it raises the growth a few cycles later from 0.0019 to 0.0058, the most of 25 tried that pile up no residue. Over the last 20 of 200 more cycles the mean growth is 0.0071 with that haste, and 0.0016 without."}}, "optB88-vdW": {"°C": [100, 150, 200, 250, 300, 350, 400], "Pt in a cycle": [0, 0, 0, 0, 0, 0.025], "Si in a cycle": [0, 0, 0, 0, 0, 0.025], "Pt from the precursor alone, with no sink for its carbon": [0, 0, 0, 0, 0], "Pt from the precursor alone, if its residues can form solids, and its carbon graphite, with no barrier": [0, 0, 0, 0, 0], "still_changing_in_the_last_cycle": "375 °C", "earlier_cycles_that_did_grow_where_the_last_doesn't,_if_ten_or_more": {"400 °C": 13}, "C left in broken ligands by its first dose": [6.1, 6.1, 6.1, 6.0, 5.8], "at_400_°C_where_the_cycles_give_no_growth": {"most_limiting_step": "Pt(MeCp)(CH3)3* → Pt(MeCp)(CH3)2* + CH3*, in the dose and purge of Pt(MeCp)(CH3)3. Its barrier on the bare face is 0.55 eV. Made ten times faster both ways, it raises the growth a few cycles later from 0.069 to 0.25, the most of 16 tried that pile up no residue. Over the last 20 of 200 more cycles the mean growth is 0.35 with that haste, and 0.068 without."}}, "RPBE": {"outcomes": {"50 to 225 °C": "no growth of PtSi", "250 to 350 °C": "no growth of PtSi, with solid C favoured", "375 to 650 °C": "no growth of PtSi"}, "°C": [100, 150, 200, 250, 300, 350, 400], "Pt in a cycle": [0, 0, 0, 0, 0, 0, 0], "Si in a cycle": [0, 0, 0, 0, 0, 0, 0], "Pt from the precursor alone, with no sink for its carbon": [0, 0, 0, 0, 0, 0, 0], "Pt from the precursor alone, if its residues can form solids, and its carbon graphite, with no barrier": [0, 0, 0, 0, 0, 0, 0], "C left in broken ligands by its first dose": [0, 0, 0, 0, 0, 0, 0], "at_400_°C_where_the_cycles_give_no_growth": {"left_on_each_nm2": {"Si*": 10, "CH3*": 0.065}, "most_limiting_step": "Pt(MeCp)(CH3)3* → Pt(MeCp)(CH3)2* + CH3*, in the dose and purge of Pt(MeCp)(CH3)3. Its barrier on the bare face is 0.70 eV. Made ten times faster both ways, it raises the growth a few cycles later from 1.1e-06 to 8e-06, the most of 32 tried that pile up no residue. Over the last 20 of 200 more cycles the mean growth is 8e-06 with that haste, and 1.1e-06 without."}}, "rev-vdW-DF2, if every adsorbate crowds every other": {"50 to 225 °C": "no growth of PtSi", "250 to 350 °C": "no growth of PtSi, with solid C favoured", "375 to 650 °C": "no growth of PtSi"}}, "one_simulated_cycle": {"about": "Cycle 100 of rev-vdW-DF2's simulation at 400 °C, on each nm². Only the largest amounts are given.", "doses": [{"dose": "Pt(MeCp)(CH3)3", "gases_given_off_less_taken_up": {"H2(g)": 0.0096, "C2H4(g)": 0.0079, "Pt(MeCp)(CH3)3(g)": -0.0069, "cyclo[C(CH2)CHCHCHCH](g)": 0.0064}, "left_after_its_purge": {"Si*": 16, "cyclo[C(CH)CCHCHCH]*": 2.1, "cyclo[C(CH)CCCHCH]*": 0.46}, "change_in_solids": {}}, {"dose": "SiH3CH3", "gases_given_off_less_taken_up": {"H2(g)": 0.019, "SiH3CH3(g)": -0.0069}, "left_after_its_purge": {"Si*": 16, "cyclo[C(CH)CCHCHCH]*": 2.1, "cyclo[C(CH)CCCHCH]*": 0.47}, "change_in_solids": {}}]}, "simulated_window_up_to_400_°C": {"rev-vdW-DF2": "none", "r²SCAN+rVV10": "none", "optB88-vdW": "none", "RPBE": "none", "agreement": "No functional has one.", "rev-vdW-DF2, if every adsorbate crowds every other": "none"}}